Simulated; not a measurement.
{"formula": "Ti6Zn5In", "space_group": "Immm", "property": "plasma frequency and Fermi velocity", "method": {"name": "r²SCAN", "program": "Our DFT code and BoltzTraP2 26.3.1", "known_error": "In our tests on 28 metals, its plasma frequencies missed the measured ones by 13% in the median and were mostly too high, most of all in the magnets Fe and FeSn, at 1.7 and 2.6 times the measured."}, "notes": ["BoltzTraP2 interpolated the bands from 1258 irreducible k-points. The sums over the Fermi surface are at 300 K, without spin–orbit coupling. The plasma frequency is Drude's, unscreened. All electrons are taken to have one mean free path λ, which isn't calculated. Correlations that make electrons heavier are left out.", "These are the figures of the magnetic order that is given, and can change much with that order.", "The remaining notes are on the crystal's structure and ground state.", "r²SCAN can give a metal moments that are too large, or that the real one lacks, and can choose the wrong order."], "caution": "The crystal's structure or ground state is in some doubt; see the notes after the results.", "values": {"plasma_frequency_eV": 4.47, "rms_fermi_velocity_1e5_m_per_s": 5.22, "resistivity_times_mean_free_path_1e-16_ohm_m2": 13.7, "lowest_plasma_frequency_eV": 3.19, "highest_plasma_frequency_eV": 5.18, "resistivity_times_mean_free_path_along_best_axis_1e-16_ohm_m2": 10.2, "resistivity_times_mean_free_path_along_worst_axis_1e-16_ohm_m2": 24.3, "spin_polarisation_of_current_percent": -14}, "structure": {"cell": {"a": 3.985, "b": 8.061, "c": 11.973}, "sites": [["Ti", "4g", 0, 0.2327, 0], ["Ti", "8l", 0, 0.2589, 0.3315], ["Zn", "2b", 0, 0.5, 0.5], ["Zn", "4i", 0, 0, 0.1724], ["Zn", "4j", 0.5, 0, 0.3322], ["In", "2c", 0.5, 0.5, 0]], "relaxed_in": "r²SCAN", "starting_structure": "a calculated one from the Alexandria database"}, "ground_state": {"method": "r²SCAN", "program": "our DFT code", "energy_above_hull_meV_per_atom": 9, "magnetic_order": "ferromagnetic", "kind_of_order_is_decided_in_this_method": false}, "repeats": [{"of": "a sum over the Fermi surface", "report": ["Fermi surface at 300 K, on the structure that our DFT code relaxed, by BoltzTraP2 on VASP's bands in r²SCAN without spin–orbit coupling.", "The plasma frequency is 5.18 eV along a, 4.89 along c and 3.21 along b, with a root mean square of 4.51. The root-mean-square velocity is 5.28 × 10⁵ m/s.", "With one mean free path for all electrons, the resistivity times that path is 10.2 × 10⁻¹⁶ Ω m² along a, 12.1 along c and 24.2 along b, with a harmonic mean of 13.5.", "The mean plasma frequency is 2.96 eV for the majority spin and 3.40 eV for the minority spin, which add in squares. In this sum the two have 0.25 and 0.20 states per eV and atom, with root-mean-square velocities of 4.67 and 5.93 × 10⁵ m/s. With one relaxation time, the current's spin polarisation is 14%, in favour of the minority spin.", "Each run chooses its own uniform k-mesh, which here has 24,576 points, so part of any difference from another run may be the mesh's."], "run_times": {"this_calculation": ["BoltzTraP2, band interpolation and Boltzmann transport, 4 runs (12 atoms, 17 bands): from 5 s (188 irreducible k-points) to 16 s (1,258 irreducible k-points) on 4 vCPUs, summing to 37 s.", "BoltzTraP2, band interpolation and Boltzmann transport (12 atoms, 17 bands, 3,449 irreducible k-points): 35 s on 32 vCPUs (AMD EPYC)."]}}], "notes_on_the_results": {"notes": ["The plasma frequency is 5.18 eV along a, 4.79 along c and 3.19 along b, with a root mean square of 4.47.", "The resistivity times λ is 10.2 × 10⁻¹⁶ Ω m² along a, 12.5 along c and 24.3 along b, with a harmonic mean of 13.7.", "The mean plasma frequency is 2.93 eV for the majority spin and 3.38 eV for the minority spin, which add in squares. In these sums the two spins have 0.25 and 0.20 states per eV and atom, with root-mean-square velocities of 4.62 and 5.85 × 10⁵ m/s. With one relaxation time, the current's spin polarisation is 14%, in favour of the minority spin.", "The remaining notes are on the crystal's structure and ground state.", "The magnetic order is undecided, since the lowest states are too close to rank with confidence."]}, "run_times": {"this_property": ["Our DFT code, r²SCAN single point with band energies, 8 runs (12 atoms, 640 k-points, spin-polarised): from 32 s (bands at 188 k-points) to 68 s (bands at 629 k-points) on 16 vCPUs (AMD EPYC), summing to 6.8 min.", "BoltzTraP2, band interpolation and Boltzmann transport, 4 runs (12 atoms, 17 bands): from 5 s (76 irreducible k-points) to 12 s (1,258 irreducible k-points) on 4 vCPUs (AMD EPYC), summing to 30 s.", "Together these used 1.9 vCPU-hours."]}}